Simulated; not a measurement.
{"series": "The resistance of grain boundaries in Rh (fcc): symmetric tilt about [11-2]", "what_changes": "the tilt angle, which is 0° on (1-10). A member keeps its usual name, which may be another description of the same boundary.", "about": "These values are gathered from the members' own records, and the series may have further members that aren't given here. A pair of members is compared in the methods that have both. The methods disagree on it if two put it in opposite orders, each by more than any stated margin, and it's otherwise too close to tell if one is within that margin. Signs are counted likewise. A percentage is null where the mean size is within the margin. Agreement between methods doesn't show that they're right.", "quantities": [{"quantity": "the specific resistance at 300 K, in fΩ m²", "methods_and_checks": ["Landauer transmission from plane-wave DFT, in r²SCAN, PBEsol and LAK (the meta-GGA of Lebeda, Aschebrock and Kümmel), across one flat, ordered boundary that r²SCAN relaxed from potentials' proposals. The resistance leaves out the perfect crystals' ballistic one. This method missed its lab check. As a share of what measured polycrystals show for each boundary crossed, which is itself uncertain by up to twofold, the median resistance of clean coincidence boundaries was about 90% in Al, 20% in Cu and 20% in Ni. Against less certain measurements it was about 50% in Au and 80% in Mo. Aluminium's coherent twin resisted 9 times as much as in its one measurement, in each of two programs. Earlier studies by this method missed too, as real boundaries in bulk metals resisted more than the calculated ones."], "members": [{"member": "Σ75 (7-51)[11-2] symmetric tilt boundary, at 23.1°", "r²SCAN": 0.292, "PBEsol": 0.3, "LAK": 0.281}, {"member": "Σ53 (6-41)[11-2] symmetric tilt boundary, at 27.5°", "r²SCAN": 0.344, "PBEsol": 0.351, "LAK": 0.334}, {"member": "Σ21 (4-21)[11-2] symmetric tilt boundary, at 44.4°", "r²SCAN": 0.316, "PBEsol": 0.327, "LAK": 0.305}, {"member": "Σ31 (7-32)[11-2] symmetric tilt boundary, at 52.2°", "r²SCAN": 0.331, "PBEsol": 0.338, "LAK": 0.324}, {"member": "Σ11 (113)[1-10] symmetric tilt boundary, at 63.0°", "r²SCAN": 0.194, "PBEsol": 0.201, "LAK": 0.186}, {"member": "Σ77 (8-23)[11-2] symmetric tilt boundary, at 72.6°", "note": "Few or none of the search's random starts led straight to this form, so a lower one may well exist.", "r²SCAN": 0.284, "PBEsol": 0.291, "LAK": 0.277}, {"member": "Σ15 (5-12)[11-2] symmetric tilt boundary, at 78.5°", "r²SCAN": 0.333, "PBEsol": 0.34, "LAK": 0.325}, {"member": "Σ49 (9-14)[11-2] symmetric tilt boundary, at 88.8°", "r²SCAN": 0.417, "PBEsol": 0.425, "LAK": 0.405}, {"member": "Σ5 (210)[001] symmetric tilt boundary, at 101.5°", "note": "In the transmission's longer slab r²SCAN leaves a force of 0.10 eV/Å on a relaxed atom.", "r²SCAN": 0.309, "PBEsol": 0.318, "LAK": 0.302}, {"member": "Σ33 (714)[11-2] symmetric tilt boundary, at 117.0°", "note": "An atom moved by 0.2 Å in the last relaxation, so this form differs from the bicrystal's.", "r²SCAN": 0.353, "PBEsol": 0.362, "LAK": 0.343}, {"member": "Σ35 (513)[11-2] symmetric tilt boundary, at 122.9°", "r²SCAN": 0.373, "PBEsol": 0.382, "LAK": 0.363}, {"member": "Σ93 (825)[11-2] symmetric tilt boundary, at 127.8°", "note": "In the transmission's longer slab r²SCAN leaves a force of 0.10 eV/Å on a relaxed atom.", "r²SCAN": 0.406, "PBEsol": 0.415, "LAK": 0.394}, {"member": "Σ7 (321)[-111] symmetric tilt boundary, at 135.6°", "r²SCAN": 0.504, "PBEsol": 0.508, "LAK": 0.495}, {"member": "Σ83 (735)[11-2] symmetric tilt boundary, at 143.8°", "r²SCAN": 0.47, "PBEsol": 0.474, "LAK": 0.462}, {"member": "Σ29 (423)[11-2] symmetric tilt boundary, at 149.6°", "r²SCAN": 0.395, "PBEsol": 0.401, "LAK": 0.391}, {"member": "Σ25 (534)[11-2] symmetric tilt boundary, at 156.9°", "note": "In the transmission's longer slab r²SCAN leaves a force of 0.10 eV/Å on a relaxed atom.", "r²SCAN": 0.384, "PBEsol": 0.391, "LAK": 0.376}, {"member": "Σ77 (645)[11-2] symmetric tilt boundary, at 161.4°", "r²SCAN": 0.321, "PBEsol": 0.327, "LAK": 0.315}, {"member": "Σ55 (756)[11-2] symmetric tilt boundary, at 164.5°", "r²SCAN": 0.295, "PBEsol": 0.3, "LAK": 0.289}, {"member": "Σ3 (111)[1-10] symmetric tilt boundary, at 180°", "r²SCAN": 0.0735, "PBEsol": 0.0775, "LAK": 0.0671}], "agreement": {"margin": 0.02, "all methods": {"on_each_member's_sign": {"agree": 19, "disagree": 0}, "on_each_pair's_order": {"agree": 142, "disagree": 0, "too_close_to_tell": 29}}, "PBEsol against r²SCAN": {"on_each_member's_sign": {"agree": 19, "disagree": 0}, "on_each_pair's_order": {"agree": 147, "disagree": 0, "too_close_to_tell": 24}, "mean_difference": 0.00705, "mean_absolute_difference_as_percent_of_the_mean_size": 2.1, "mean_absolute_difference_in_changes_between_members_as_percent_of_their_mean_size": 2.1}, "LAK against r²SCAN": {"on_each_member's_sign": {"agree": 19, "disagree": 0}, "on_each_pair's_order": {"agree": 144, "disagree": 0, "too_close_to_tell": 27}, "mean_difference": -0.00844, "mean_absolute_difference_as_percent_of_the_mean_size": 2.5, "mean_absolute_difference_in_changes_between_members_as_percent_of_their_mean_size": 2.5}}}]}